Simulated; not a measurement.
{"formula": "Hf2TaCo2", "space_group": "Immm", "property": "orbital make-up of the electronic states", "method": {"name": "r²SCAN, with Löwdin's projections of the states", "program": "our DFT code", "known_error": "In our tests on 61 crystals, our DFT code and VASP agreed within 0.05 eV on a centre and 1 point on a share nine times in ten, but another choice of orbitals often changes a share by 10 to 60% of itself, and typically moves a centre by 0.1 eV, or by 0.3 for an early metal's d and 0.7 for a metal's p."}, "notes": ["Our DFT code projects the states on free atoms' orbitals, made orthogonal by Löwdin's method, and our own script averages over energy, so counts and shares are approximate.", "A shell's centre is the mean energy of the middle 80% of its filled states, over all its element's atoms, and its marks are the means around their 10% and 90% points. Its count includes its share of the bonds, so a formally empty shell has one too.", "Energies are from the Fermi level, and states are counted down to −12 eV, or −17 for Hf 5d and Ta 5d. A shell may have gaps between its marks, so its centre is a mean and needn't be a level. Weight in a distant band can pull a mark far out, and the centre too.", "Densities of states are of both spins, and are converged to about 5%, except beside narrow peaks and in dips. Those at the Fermi level are averaged over about 0.1 eV, so beside a steep edge they take in its tail.", "The rest of the states lies in shells that aren't named, such as most elements' outer s, or in no orbital, as between the atoms. Most metals' empty p shells aren't projected on, so their neighbours' counts and shares take in part of that weight.", "These states are calculated without spin–orbit coupling, which would split Hf 5d and Ta 5d.", "The remaining notes are on the crystal's structure and ground state.", "r²SCAN puts the magnetic metals Cr, Fe and Co too low in energy beside many of their compounds, so one that has been made can seem unstable, most of all where that element is among its competing phases."], "values": {"filled_shells": {"Hf 5d": {"electrons_per_atom": 3.0, "centre_eV": -2.24, "lower_mark_eV": -4.4, "upper_mark_eV": -0.4}, "Ta 5d": {"electrons_per_atom": 4.2, "centre_eV": -2.54, "lower_mark_eV": -4.3, "upper_mark_eV": -0.6}, "Co 3d": {"electrons_per_atom": 7.9, "centre_eV": -2.19, "lower_mark_eV": -3.5, "upper_mark_eV": -0.9}}, "states_at_the_fermi_level_per_eV_per_atom": 0.87, "mean_states_per_eV_per_atom_in_ranges_from_the_fermi_level": {"−1.5 to 0 eV": 1.02, "−0.3 to 0 eV": 0.88, "0 to 0.3 eV": 0.87, "0 to 1.5 eV": 0.99}, "shares_at_the_fermi_level_percent": {"Hf 5d": 39, "Co 3d": 27, "Ta 5d": 15, "the rest": 19}, "states_at_the_fermi_level_per_eV_per_atom_of_its_element": {"Hf 5d": 0.84, "Ta 5d": 0.67, "Co 3d": 0.59}}, "structure": {"cell": {"a": 3.847, "b": 5.275, "c": 8.105}, "sites": [["Hf", "4i", 0, 0, 0.2982], ["Ta", "2b", 0, 0.5, 0.5], ["Co", "4g", 0, 0.272, 0]], "relaxed_in": "r²SCAN", "starting_structure": "a calculated one from the Alexandria database"}, "ground_state": {"method": "r²SCAN", "program": "our DFT code", "energy_above_hull_meV_per_atom": 152, "magnetic_order": "none"}, "notes_on_the_results": {"notes": ["Within 1.5 eV of the Fermi level the density of states, per eV and atom and averaged over about 0.1 eV, is highest (1.63) at the lower end of that range. Within 1.5 eV of the Fermi level it is lowest (0.80) at −0.60 eV."]}, "run_times": {"this_property": ["Our DFT code, r²SCAN single point with density of states (5 atoms, 11×11×11 k-mesh, 21×21×21 k-mesh for the density of states): 50 s on 16 vCPUs (Intel Xeon)."]}}